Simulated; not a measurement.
{"material": "amorphous Hf₈₅Lu₉Sr₆ oxynitride with 50% N", "nominal_atomic_percent": {"Hf": 33.78, "Lu": 3.58, "N": 30.13, "O": 30.13, "Sr": 2.38}, "how_its_cells_were_made": "The learned potential PET-MAD-S 1.6 cooled 6 melts of about 101 atoms (starting temperature 4400 to 4500 K) at 97 to 300 K/ps, with its pressure corrected to DFT's, to 45% of their starting temperature, and then to 300 K in a few ps. VASP, in r²SCAN+rVV10 without spin, then relaxed each glass's atoms and volume at 0 K. Springs kept the hot anions from pairing. So fast a quench leaves more disorder than a real glass has, and the composition may really crystallise or unmix.", "cell": "Number 6 of 6. One cell's values scatter about the glass's.", "atoms_in_the_cell": {"Hf": 33, "Lu": 4, "N": 30, "O": 29, "Sr": 2}, "structure": {"method": "A learned potential's quench, last relaxed in r²SCAN+rVV10 by our DFT code.", "cubic_cell_side_angstrom": 10.923, "positions_angstrom": {"Hf": [[2.7, 9.29, 5.03], [3.71, 6.89, 7.35], [0.13, 1.24, 6.36], [1.54, 4.15, 8.54], [5.22, 4.28, 7.39], [3.18, 6.42, 3.55], [9.03, 10.47, 9.23], [2.09, 6.98, 10.58], [7.58, 8.89, 0.64], [9.73, 6.85, 9.72], [6.57, 7.59, 8.76], [7.94, 0.38, 4.03], [8.55, 8.19, 3.62], [6.78, 4.83, 4.69], [3.13, 1.11, 7.71], [1.92, 1.46, 2.92], [1.25, 4.47, 0.9], [9.39, 0.56, 1.29], [5.79, 7.57, 5.12], [9.35, 2.68, 9.5], [9.22, 5.08, 7.11], [3.91, 9.44, 9.97], [1.3, 9.2, 8.04], [9.35, 5.57, 1.61], [5.08, 1.59, 4.81], [5.81, 10.28, 7.13], [1.31, 1.26, 10.5], [2.49, 3.43, 5.49], [6.35, 1.21, 9.97], [0.16, 6.33, 4.53], [8.96, 8.68, 6.73], [7.91, 2.2, 6.67], [9.91, 3.01, 3.94]], "Lu": [[6.72, 2.74, 2.0], [6.95, 4.67, 9.98], [4.06, 3.35, 10.77], [6.2, 6.25, 1.66]], "N": [[7.92, 1.37, 8.55], [8.55, 7.0, 7.88], [8.68, 1.84, 2.62], [9.21, 8.75, 10.34], [4.25, 2.54, 6.5], [7.99, 6.42, 0.2], [0.83, 2.16, 4.48], [7.67, 10.91, 0.16], [2.54, 5.01, 10.18], [10.26, 0.91, 10.16], [4.18, 8.26, 4.13], [1.97, 5.18, 4.57], [6.6, 2.85, 4.33], [5.82, 8.6, 10.5], [5.52, 5.88, 8.75], [2.15, 10.67, 9.3], [4.92, 0.14, 8.75], [7.27, 4.17, 6.79], [1.52, 2.53, 7.12], [0.06, 6.03, 0.31], [3.22, 7.88, 9.07], [5.13, 5.77, 5.88], [9.25, 1.43, 5.28], [2.22, 8.06, 6.58], [10.0, 6.94, 2.87], [9.13, 9.99, 2.68], [5.43, 8.24, 7.06], [10.28, 10.04, 7.54], [6.85, 8.18, 2.53], [9.74, 4.73, 5.08]], "O": [[3.04, 4.87, 7.31], [7.87, 2.83, 10.91], [0.62, 7.84, 9.38], [2.86, 8.72, 0.67], [2.5, 6.02, 1.68], [6.04, 0.47, 3.3], [7.65, 4.84, 2.65], [1.6, 7.84, 3.85], [1.75, 10.83, 6.49], [9.79, 2.86, 7.46], [10.6, 3.95, 2.17], [5.58, 3.09, 9.18], [3.48, 2.42, 3.83], [7.52, 9.54, 8.03], [0.15, 5.43, 7.94], [0.66, 0.55, 1.48], [0.42, 3.26, 10.16], [7.74, 9.38, 5.19], [2.5, 10.58, 3.35], [7.63, 6.72, 4.87], [8.97, 4.68, 9.22], [2.29, 2.59, 1.15], [5.66, 4.39, 0.79], [2.78, 2.33, 9.34], [10.15, 7.85, 5.41], [4.24, 10.7, 5.85], [6.71, 0.72, 5.94], [5.2, 1.65, 0.69], [5.16, 5.73, 3.4]], "Sr": [[4.75, 9.74, 2.23], [0.64, 8.93, 1.96]]}}, "density": {"method": "The volume that VASP's r²SCAN+rVV10 gave after the learned potential's quench.", "known_error": "It was 4% from the measured density (root mean square) in 45 oxide glasses and dense films.", "g_per_cm3": 9.75}, "thermal_conductivity": {"method": "Calculated by the harmonic theory of Allen and Feldman, in r²SCAN+rVV10 without spin, by our plane-wave PAW DFT code. That relaxed the cell's atoms again at its volume, to 0.003 eV/Å, and found its force constants by perturbation theory, at 500 eV and Γ. They were interpolated to 4×4×4 wavevectors, with the long-ranged forces of the Born charges. A mode's diffusivity sums its couplings to the others by the heat flux, and we gave that sum's delta function a Gaussian's standard deviation of 1.1 meV, which is four spacings of the lower half of the modes. The modes have Bose–Einstein statistics, and the structure is frozen at every temperature. Anharmonicity, the long free paths of sound waves, any electrons' heat and a film's interfaces are left out.", "known_error": "It usually reads low, and it failed its check on films. For about 55 bulk oxide glasses at room temperature, it gave a median 0.8 of the measured value, and 0.65 to 1.1 for eight in ten. About a quarter of those were measured as diffusivities, which we multiplied by our own heat capacities. For 19 oxide and nitride films the median was 0.8 too, but that range was 0.5 to 1.6, and it predicted the changes between one laboratory's films no better than assuming none. In–Zn and In–Ga–Zn oxides read 0.45 to 0.75, and no oxide of Hf or Zr could be checked. Other temperatures are nearly unchecked, and the cold values can be much lower still, as Si₃N₄'s was at 100 K.", "at_300_k_w_per_m_k": 0.78, "along_x_y_and_z_at_300_k_w_per_m_k": [0.808, 0.764, 0.768], "by_temperature_w_per_m_k": {"100 K": 0.412, "150 K": 0.546, "200 K": 0.649, "250 K": 0.725, "300 K": 0.78, "400 K": 0.849, "500 K": 0.888, "600 K": 0.911}}, "dielectric_response": {"method": "Perturbation theory in r²SCAN+rVV10 by our DFT code, on a shifted 2×2×2 mesh, with the ions' part from the harmonic modes at Γ. One soft mode can dominate that part in a cell.", "known_error": "These weren't themselves checked against measurements. In 356 oxide cells both constants were a median 2% above those of a method in VASP, whose static constant erred by about 25% against measured oxides. That one was 1.6 to 1.8 times too high for five of nine films with much La or Zr, and only 0.4 to 0.6 of the four highest measured constants, those of Nb₂O₅, SrTa₂O₆, LaLuO₃ and a bismuth borate.", "electronic_dielectric_constant": 5.79, "static_dielectric_constant": 25.5, "mean_born_charges_e": {"Hf": 4.76, "Lu": 3.91, "N": -3.3, "O": -2.74, "Sr": 2.72}}, "notes_on_the_results": {"remarks": ["1 of the 6 melts showed Bragg peaks at first, and ended amorphous only when cooled again, faster."]}, "run_times": ["r²SCAN+rVV10 relaxation, perturbation theory with a field and Allen–Feldman sums in our DFT code (98 atoms): 1,004 s on 16 vCPUs (AMD EPYC)."]}